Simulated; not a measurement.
{"formula": "Bi3O4Cl", "space_group": "C2/c", "property": "orbital make-up of the electronic states", "method": {"name": "r²SCAN, with Löwdin's projections of the states", "program": "our DFT code", "known_error": "In our tests on 61 crystals, our DFT code and VASP agreed within 0.05 eV on a centre and 1 point on a share nine times in ten, but another choice of orbitals often changes a share by 10 to 60% of itself, and typically moves a centre by 0.1 eV, or by 0.3 for an early metal's d and 0.7 for a metal's p."}, "notes": ["Our DFT code projects the states on free atoms' orbitals, made orthogonal by Löwdin's method, and our own script averages over energy, so counts and shares are approximate.", "A shell's centre is the mean energy of the middle 80% of its filled states, over all its element's atoms, and its marks are the means around their 10% and 90% points. Its count includes its share of the bonds, so a formally empty shell has one too.", "What a shell has below the lowest energy that is counted, as in the 2s bands of N, O and F, is left out, so its count can be short.", "Energies are from the valence-band top, and states are counted down to −12 eV, or −17 for Bi 6s. A shell may have gaps between its marks, so its centre is a mean and needn't be a level. Weight in a distant band can pull a mark far out, and the centre too.", "The shares of the highest filled and the lowest empty state are means over any states that are degenerate with them. Those within 0.3 eV can differ, since a flatter band nearby can outweigh that state.", "The rest of the states lies in shells that aren't named, such as most elements' outer s, or in no orbital, as between the atoms.", "These states are calculated without spin–orbit coupling, which would split Bi 6p.", "The remaining notes are on the crystal's structure and ground state.", "With spin–orbit coupling a gap in r²SCAN is usually too narrow, so it needn't be nearer the real one than the gap without."], "values": {"filled_shells": {"Bi 6s": {"electrons_per_atom": 1.7, "centre_eV": -8.1, "lower_mark_eV": -10.1, "upper_mark_eV": -1.1}, "Bi 6p": {"electrons_per_atom": 1.4, "centre_eV": -3.34, "lower_mark_eV": -4.6, "upper_mark_eV": -1.3}, "O 2p": {"electrons_per_atom": 5.0, "centre_eV": -2.39, "lower_mark_eV": -5.6, "upper_mark_eV": -0.8}, "Cl 3p": {"electrons_per_atom": 5.6, "centre_eV": -1.94, "lower_mark_eV": -3.5, "upper_mark_eV": -1.1}}, "shares_within_0.3_eV_of_the_valence_band_top_percent": {"O 2p": 72, "Bi 6s": 17, "Bi 6p": 5, "Cl 3p": 3, "the rest": 3}, "shares_within_0.3_eV_of_the_conduction_band_bottom_percent": {"Bi 6p": 71, "O 2p": 6, "Bi 6s": 3, "Cl 3p": 1, "the rest": 19}, "shares_of_the_highest_filled_state_percent": {"O 2p": 74, "Bi 6s": 19, "Bi 6p": 3, "Cl 3p": 1, "the rest": 3}, "shares_of_the_lowest_empty_state_percent": {"Bi 6p": 74, "Bi 6s": 3, "O 2p": 3, "the rest": 21}}, "structure": {"cell": {"a": 19.452, "b": 5.692, "c": 5.73, "beta": 105.69}, "sites": [["Bi", "4e", 0, 0.704, 0.25], ["Bi", "8f", 0.1455, 0.2051, 0.4365], ["O", "8f", 0.0648, 0.4312, 0.4829], ["O", "8f", 0.0927, 0.039, 0.1082], ["Cl", "4c", 0.25, 0.25, 0]], "relaxed_in": "r²SCAN", "starting_structure": "a measured one from the Crystallography Open Database"}, "ground_state": {"method": "r²SCAN", "program": "our DFT code", "energy_above_hull_meV_per_atom": 2, "magnetic_order": "none"}, "notes_on_the_results": {"notes": ["The remaining notes are on the crystal's structure and ground state.", "Without spin–orbit coupling, a wide gap in r²SCAN of an oxide of Bi is typically within about 10% of the measured edge of absorption."]}, "run_times": {"this_property": ["Our DFT code, r²SCAN single point with density of states (16 atoms, 5×5×5 k-mesh, 10×10×10 k-mesh for the density of states): 46 s on 16 vCPUs (AMD EPYC)."]}}